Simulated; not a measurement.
{"step": "CHOH* → COH* + H*", "face": "Mo₃Si(110)", "about": "Part of a network of reactions for the thermal atomic layer deposition of Mo3Si on itself. The slab was cut from the crystal at rev-vdW-DF2's lattice (a = 4.891 Å), and is 6.7 Å thick, with its lowest 44% of atoms held and Si outermost. In rev-vdW-DF2 it had the lowest surface energy of 15 endings of 5 low-index faces that aren't polar, each in its smallest cell, at chemical potentials midway between those of the film's equilibria with its two neighbouring solids. In rev-vdW-DF2's tests of this slab with Cl, CO and an adatom, a finer k-mesh than the energies' moved an energy of adsorption by up to 0.008 eV (0.5%), a wider cell (where the site was the same) by 0.005 eV (0.3%), and more held layers by 0.05 eV (3.1%), where the percentages are of those energies' mean size.", "method": "Plane-wave PAW DFT in our DFT code. rev-vdW-DF2 made the structures and vibrations, from starts that learned potentials proposed, and r²SCAN+rVV10, optB88-vdW and RPBE are single points on those structures. optB88-vdW is close kin to rev-vdW-DF2, so their agreement shows little, and RPBE has no dispersion, so it binds large fragments too weakly. A star marks what is adsorbed. Each fragment is alone in its cell on a clean face, where a film that grows is crowded and rough. Energies are electronic, with no zero-point energy unless they say so. The slab is Mo48Si24, with its lowest 32 atoms held, in a cell of 1.35 nm² by 22.5 Å, with a dipole correction. Its k-mesh is 2×2 shifted for structures and 3×3 shifted for energies, which are extrapolated from a Gaussian smearing of 0.2 eV. Each energy had a search for lower electronic states. rev-vdW-DF2's also tested for a magnet, and the other methods have spin only where it found one. Wavenumbers are with the slab held still, so by the reduced mass the stretch of a bond to one of its atoms is too low, by up to about half where that atom is much the lighter. Reactants and products are each at their lowest found, and apart, from runs that aren't among those timed here. Atoms count as bonded within 1.22 times the sum of their covalent radii plus 0.1 Å, and hollows of different stacking aren't told apart.", "search": "The learned potential PET-MAD began 18 scans and 40 guesses with the bonds half made, and refined the lowest, which it also tried at 24 other places. Another learned potential climbed from 32 copies of the lowest tops. DFT tried 4 of the lowest paths, and a lower one may exist. Moves between sites and conformers are taken to be faster than the step. One calculator jumped between all these structures, which is the likely cause of any warning on its trajectory's energy.", "known_errors": ["Against 15 barriers of small molecules on Ru, Rh, Ir and NiAl, derived from measurements (three are those of functionals that match molecular beams, one of them RPBE), the mean absolute error was 0.41 eV (46% of the mean size) in rev-vdW-DF2, 0.50 (55%) in r²SCAN+rVV10, 0.35 (39%) in optB88-vdW and 0.16 (18%) in RPBE. On average rev-vdW-DF2 put the 7 from the gas 0.56 eV (77%) too low, the 5 splittings on the surface 0.29 eV (31%) too low and the 3 recombinations 0.28 eV (22%) too high. In rev-vdW-DF2, 29 differences between them of over 0.2 eV (0.87 on average) were 58% off, and 86% had the right sign. So rev-vdW-DF2 missed our pass mark (0.2 eV and 25%, with differences under 50% off and 85% right in sign). RPBE met it. Trends between faces are barely tested. No measured case had a halogen, a precursor or a large ligand, or was on Mo or a silicide.", "A random 162 steps were searched again on PET-MAD alone, about three times as hard and from another seed. In rev-vdW-DF2 its top was over 0.1 eV lower (about 14% of a typical barrier) in 24, and that much higher in 11. Only 10 of the lower ones were converged saddles that lead to the products, and those were at most 0.5 eV lower.", "As a test of the program alone, VASP made r²SCAN+rVV10 single points on the same structures for 1099 steps of smaller fragments without spin. Its barriers differed from our DFT code's by a mean 0.004 eV (0.6% of their mean size), and by at most 0.03."], "outcome": "The top is a saddle that was converged on DFT's forces, with a negative curvature along its mode. DFT relaxations from its two sides gave the structures before and after it. Those could stop at 0.05 eV/Å, so either may be a shelf and no true minimum.", "top_above_the_reactants_eV": {"rev-vdW-DF2": 0.78, "r²SCAN+rVV10": 0.9, "optB88-vdW": 0.83, "RPBE": 0.69, "range": "0.21 eV, 26% of their mean size (0.12 eV without RPBE)"}, "reaction_energy_eV": {"rev-vdW-DF2": 0.47, "r²SCAN+rVV10": 0.55, "optB88-vdW": 0.58, "RPBE": 0.42, "range": "0.16 eV, 32% of their mean size (0.11 eV without RPBE)", "signs": "agree"}, "rates": {"about": "By transition-state theory, at kT/h over the highest in free energy of the top and the two sides, with no tunnelling, diffusion or count of equivalent paths. Where two fragments meet, a constant is per site, and is to be multiplied by both coverages. The adsorbate's atoms vibrate harmonically on a rigid slab, with imaginary modes and those under 50 cm⁻¹ raised to that, which understates the entropy of what is loosely bound.", "°C": [200, 300, 400], "forward": {"rev-vdW-DF2_zero_point_change_to_the_top_eV": -0.15, "rev-vdW-DF2_prefactor_over_the_top_at_300_°C_per_s": "3.4e+13", "log10_rate_constant_per_s": {"rev-vdW-DF2": [6.7, 7.9, 8.9], "r²SCAN+rVV10": [5.4, 6.9, 8.0], "optB88-vdW": [6.1, 7.5, 8.5], "RPBE": [7.7, 8.8, 9.6], "range": [2.3, 1.9, 1.6], "range_without_RPBE": [1.3, 1.0, 0.9]}}, "backward": {"rev-vdW-DF2_zero_point_change_to_the_top_eV": -0.03, "rev-vdW-DF2_prefactor_over_the_top_at_300_°C_per_s": "7.7e+12", "log10_rate_constant_per_s": {"rev-vdW-DF2": [9.8, 10.4, 10.8], "r²SCAN+rVV10": [9.3, 10.0, 10.5], "optB88-vdW": [10.4, 10.9, 11.2], "RPBE": [10.3, 10.8, 11.1], "range": [1.1, 0.9, 0.7], "range_without_RPBE": [1.1, 0.9, 0.7]}}}, "in_rev-vdW-DF2": {"apart": {"CHOH*": "C to 1 Mo and 1 Si; O to 1 Mo", "COH*": "C to 2 Mo and 2 Si", "H*": "H to 3 Mo"}, "along_the_path": {"before": {"eV_against_the_top_on_the_structures_mesh": -0.15, "parting_C1–H2_Å": 1.21, "bonded": "C to 2 Mo and 1 Si; H to 1 Mo"}, "top": {"eV_against_the_top_on_the_structures_mesh": 0.0, "parting_C1–H2_Å": 1.61, "bonded": "C to 2 Mo and 1 Si; H to 1 Mo"}, "after": {"eV_against_the_top_on_the_structures_mesh": -0.42, "parting_C1–H2_Å": 3.72, "bonded": "C to 2 Mo and 2 Si; H to 1 Mo"}}, "at_the_top": {"bonds_to_the_slab_Å": {"C1–Si(s)": [1.89], "C1–Mo(s)": [2.15, 2.39], "H2–Mo(s)": [1.74]}, "own_bonds_Å": {"C1–O3": 1.37, "O3–H4": 0.98}, "bader_charge_e": -1.11, "bader_charges_e": {"C1": -0.44, "H2": -0.18, "O3": -1.06, "H4": 0.56}, "work_function_eV": {"clean": 4.7, "with_it": 4.63}, "d_band_centre_of_the_bonded_atoms_when_clean_eV": -0.28, "largest_move_of_a_slab_atom_Å": 0.17, "wavenumbers_cm-1": "644i 133 160 255 315 440 548 608 1083 1236 1863 3588", "structure_Å": "C1 0.00 0.00 1.09; H2 -1.07 1.19 1.24; O3 0.05 -0.18 2.44; H4 -0.58 -0.89 2.69; Mo(s) -0.30 -1.44 -0.49; Mo(s) -1.08 1.45 -0.48; Si(s) 1.41 0.68 0.03"}}, "run_times": ["a search for a fragment's poses with the learned potential PET-MAD (76 atoms): 236 s on 16 vCPUs (AMD EPYC).", "a search for a step's saddles with the learned potential PET-MAD (76 atoms): 527 s on 16 vCPUs (AMD EPYC).", "rev-vdW-DF2 search for a saddle and its ends in our DFT code, with the learned potential PET-MAD choosing the steps, 2 runs (76 atoms): 1,022 to 1,302 s each on 16 vCPUs (AMD EPYC).", "rev-vdW-DF2 relaxation of a slab in our DFT code (72 atoms): 31 s on 16 vCPUs (AMD EPYC).", "rev-vdW-DF2 single point on a slab in our DFT code, with a search for lower electronic states, 3 runs (72 to 76 atoms): 19 to 321 s each on 16 vCPUs (AMD EPYC).", "r²SCAN+rVV10 single point on a slab in our DFT code, with a search for lower electronic states, 2 runs (72 to 76 atoms): 95 to 194 s each on 16 vCPUs (AMD EPYC).", "optB88-vdW single point on a slab in our DFT code, with a search for lower electronic states, 2 runs (72 to 76 atoms): 30 to 66 s each on 16 vCPUs (AMD EPYC).", "RPBE single point on a slab in our DFT code, with a search for lower electronic states, 2 runs (72 to 76 atoms): 39 to 52 s each on 16 vCPUs (AMD EPYC, Intel Xeon).", "searches for saddles and their ends with a learned potential, and not DFT (76 atoms): 15 s on one shared H100.", "rev-vdW-DF2 force constants of an adsorbate by finite differences in our DFT code (76 atoms): 547 s on 16 vCPUs (AMD EPYC)."]}